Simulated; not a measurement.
{"step": "cyclo[C(C)CHCHCHCH]* + O* → cyclo[C(C)CCHCHCH]* + OH*", "face": "Rh(111)", "about": "Part of a network of reactions for the thermal atomic layer deposition of Rh on itself. The slab was cut from the crystal at rev-vdW-DF2's lattice (a = 3.811 Å), and is 6.6 Å thick, with its lowest 50% of atoms held. In rev-vdW-DF2's tests of this slab with Cl, CO and an adatom, a finer k-mesh than the energies' moved an energy of adsorption by up to 0.01 eV (0.6%), a wider cell (where the site was the same) by 0.04 eV (2.1%), and more held layers by 0.06 eV (3.0%), where the percentages are of those energies' mean size. The clean slab has no moment in rev-vdW-DF2, but r²SCAN+rVV10 has a magnetic state that is 3 meV an atom lower, which isn't used.", "method": "Plane-wave PAW DFT in our DFT code. rev-vdW-DF2 made the structures and vibrations, from starts that learned potentials proposed, and r²SCAN+rVV10, optB88-vdW and RPBE are single points on those structures. optB88-vdW is close kin to rev-vdW-DF2, so their agreement shows little, and RPBE has no dispersion, so it binds large fragments too weakly. A star marks what is adsorbed. Each fragment is alone in its cell on a clean face, where a film that grows is crowded and rough. Energies are electronic, with no zero-point energy unless they say so. The slab is Rh64, with its lowest 32 atoms held, in a cell of 1.01 nm² by 22.5 Å, with a dipole correction. Its k-mesh is 2×2 shifted for structures and 3×3 shifted for energies, which are extrapolated from a Gaussian smearing of 0.2 eV. Each energy had a search for lower electronic states. rev-vdW-DF2's also tested for a magnet, and the other methods have spin only where it found one. Wavenumbers are with the slab held still, so by the reduced mass the stretch of a bond to one of its atoms is too low, by up to about half where that atom is much the lighter. Reactants and products are each at their lowest found, and apart, from runs that aren't among those timed here. Atoms count as bonded within 1.22 times the sum of their covalent radii plus 0.1 Å, and hollows of different stacking aren't told apart.", "search": "The learned potential PET-MAD began 18 scans and 40 guesses with the bonds half made, and refined the lowest, which it also tried at 24 other places. Another learned potential climbed from 32 copies of the lowest tops. DFT tried 4 of the lowest paths, and a lower one may exist. Moves between sites and conformers are taken to be faster than the step. One calculator jumped between all these structures, which is the likely cause of any warning on its trajectory's energy.", "known_errors": ["Against 15 barriers of small molecules on Ru, Rh, Ir and NiAl, derived from measurements (three are those of functionals that match molecular beams, one of them RPBE), the mean absolute error was 0.41 eV (46% of the mean size) in rev-vdW-DF2, 0.50 (55%) in r²SCAN+rVV10, 0.35 (39%) in optB88-vdW and 0.16 (18%) in RPBE. On average rev-vdW-DF2 put the 7 from the gas 0.56 eV (77%) too low, the 5 splittings on the surface 0.29 eV (31%) too low and the 3 recombinations 0.28 eV (22%) too high. In rev-vdW-DF2, 29 differences between them of over 0.2 eV (0.87 on average) were 58% off, and 86% had the right sign. So rev-vdW-DF2 missed our pass mark (0.2 eV and 25%, with differences under 50% off and 85% right in sign). RPBE met it. Trends between faces are barely tested. No measured case had a halogen, a precursor or a large ligand, or was on Mo or a silicide.", "A random 162 steps were searched again on PET-MAD alone, about three times as hard and from another seed. In rev-vdW-DF2 its top was over 0.1 eV lower (about 14% of a typical barrier) in 24, and that much higher in 11. Only 10 of the lower ones were converged saddles that lead to the products, and those were at most 0.5 eV lower.", "As a test of the program alone, VASP made r²SCAN+rVV10 single points on the same structures for 1099 steps of smaller fragments without spin. Its barriers differed from our DFT code's by a mean 0.004 eV (0.6% of their mean size), and by at most 0.03."], "outcome": "The top is a saddle that was converged on DFT's forces, with a negative curvature along its mode. DFT relaxations from its two sides gave the structures before and after it. Those could stop at 0.05 eV/Å, so either may be a shelf and no true minimum.", "top_above_the_reactants_eV": {"rev-vdW-DF2": 1.73, "r²SCAN+rVV10": 1.83, "optB88-vdW": 1.74, "RPBE": 1.74, "range": "0.10 eV, 6% of their mean size (0.10 eV without RPBE)"}, "reaction_energy_eV": {"rev-vdW-DF2": 0.89, "r²SCAN+rVV10": 0.9, "optB88-vdW": 0.84, "RPBE": 0.74, "range": "0.16 eV, 19% of their mean size (0.06 eV without RPBE)", "signs": "agree"}, "rates": {"about": "By transition-state theory, at kT/h over the highest in free energy of the top and the two sides, with no tunnelling, diffusion or count of equivalent paths. Where two fragments meet, a constant is per site, and is to be multiplied by both coverages. The adsorbate's atoms vibrate harmonically on a rigid slab, with imaginary modes and those under 50 cm⁻¹ raised to that, which understates the entropy of what is loosely bound.", "°C": [200, 300, 400], "forward": {"rev-vdW-DF2_zero_point_change_to_the_top_eV": -0.16, "rev-vdW-DF2_prefactor_over_the_top_at_300_°C_per_s": "1.4e+13", "log10_rate_constant_per_s": {"rev-vdW-DF2": [-3.6, -0.7, 1.5], "r²SCAN+rVV10": [-4.7, -1.5, 0.7], "optB88-vdW": [-3.8, -0.8, 1.3], "RPBE": [-3.8, -0.8, 1.3], "range": [1.1, 0.8, 0.8], "range_without_RPBE": [1.1, 0.8, 0.8]}}, "backward": {"rev-vdW-DF2_zero_point_change_to_the_top_eV": -0.12, "rev-vdW-DF2_prefactor_over_the_top_at_300_°C_per_s": "2.0e+12", "log10_rate_constant_per_s": {"rev-vdW-DF2": [4.7, 6.0, 6.9], "r²SCAN+rVV10": [3.7, 5.2, 6.2], "optB88-vdW": [4.0, 5.4, 6.4], "RPBE": [2.9, 4.5, 5.7], "range": [1.8, 1.5, 1.2], "range_without_RPBE": [1.0, 0.8, 0.7]}}}, "in_rev-vdW-DF2": {"apart": {"cyclo[C(C)CHCHCHCH]*": "C to 3 Rh; C to 1 Rh (×5)", "O*": "O to 3 Rh", "cyclo[C(C)CCHCHCH]*": "C to 3 Rh (×2); C to 1 Rh (×2)", "OH*": "O to 3 Rh"}, "along_the_path": {"before": {"eV_against_the_top_on_the_structures_mesh": -1.67, "parting_C9–H10_Å": 1.09, "forming_H10–O11_Å": 3.07, "bonded": "C to 3 Rh; C to 1 Rh (×5); O to 3 Rh"}, "top": {"eV_against_the_top_on_the_structures_mesh": 0.0, "parting_C9–H10_Å": 1.52, "forming_H10–O11_Å": 1.17, "bonded": "C to 3 Rh; C to 1 Rh (×5); O to 2 Rh"}, "after": {"eV_against_the_top_on_the_structures_mesh": -0.65, "parting_C9–H10_Å": 2.96, "forming_H10–O11_Å": 0.98, "bonded": "C to 3 Rh (×2); C to 1 Rh (×2); O to 2 Rh"}}, "at_the_top": {"bonds_to_the_slab_Å": {"C1–Rh(s)": [1.94, 2.01, 2.08], "C2–Rh(s)": [2.17], "C3–Rh(s)": [2.25], "C5–Rh(s)": [2.22], "C7–Rh(s)": [2.39], "C9–Rh(s)": [2.08], "O11–Rh(s)": [2.02, 2.06]}, "own_bonds_Å": {"C1–C2": 1.46, "C2–C3": 1.46, "C3–C5": 1.47, "C5–C7": 1.44, "C2–C9": 1.49, "C7–C9": 1.46, "H10–O11": 1.17}, "bader_charge_e": -1.09, "bader_charges_e": {"C1": -0.33, "C2": -0.04, "C3": -0.09, "C5": -0.09, "C7": -0.09, "C9": -0.26, "O11": -0.88}, "work_function_eV": {"clean": 5.43, "with_it": 5.05}, "d_band_centre_of_the_bonded_atoms_when_clean_eV": -1.77, "largest_move_of_a_slab_atom_Å": 0.19, "wavenumbers_cm-1": "1235i 92 177 242 272 293 319 422 441 472 478 561 586 637 713 761 782 807 851 901 967 1004 1056 1115 1162 1223 1257 1272 1299 1324 3059 3085 3096", "structure_Å": "C1 0.00 0.00 1.27; C2 1.25 -0.10 2.00; C3 1.88 -1.39 2.20; H4 1.37 -2.29 2.56; C5 3.33 -1.18 2.30; H6 3.99 -1.88 2.80; C7 3.55 0.23 2.19; H8 4.49 0.72 2.49; C9 2.31 0.96 1.99; H10 2.37 2.48 1.98; O11 2.53 3.59 1.63; Rh(s) -1.42 -0.93 0.19; Rh(s) -0.13 1.49 0.03; Rh(s) 1.31 -1.06 0.05; Rh(s) 3.97 -0.99 0.18; Rh(s) 2.59 1.33 -0.04; Rh(s) 3.91 3.72 0.11; Rh(s) 1.24 3.76 0.08"}}, "run_times": ["a search for a fragment's poses with the learned potential PET-MAD (74 atoms): 542 s on 16 vCPUs (Intel Xeon).", "a search for a step's saddles with the learned potential PET-MAD (75 atoms): 1,088 s on 16 vCPUs (AMD EPYC).", "rev-vdW-DF2 search for a saddle and its ends in our DFT code, with the learned potential PET-MAD choosing the steps, 2 runs (75 atoms): 743 to 2,061 s each on 16 vCPUs (AMD EPYC, Intel Xeon).", "rev-vdW-DF2 relaxation of a slab in our DFT code (64 atoms): 27 s on 16 vCPUs (AMD EPYC).", "rev-vdW-DF2 single point on a slab in our DFT code, with a search for lower electronic states, 3 runs (64 to 75 atoms): 21 to 337 s each on 16 vCPUs (AMD EPYC, Intel Xeon).", "r²SCAN+rVV10 single point on a slab in our DFT code, with a search for lower electronic states, 2 runs (64 to 75 atoms): 103 to 174 s each on 16 vCPUs (AMD EPYC).", "optB88-vdW single point on a slab in our DFT code, with a search for lower electronic states, 2 runs (64 to 75 atoms): 43 s each on 16 vCPUs (AMD EPYC).", "RPBE single point on a slab in our DFT code, with a search for lower electronic states, 2 runs (64 to 75 atoms): 26 to 131 s each on 16 vCPUs (AMD EPYC, Intel Xeon).", "searches for saddles and their ends with a learned potential, and not DFT (75 atoms): 20 s on one shared H100.", "rev-vdW-DF2 force constants of an adsorbate by finite differences in our DFT code, 2 runs (75 atoms): 362 to 1,455 s each on 16 vCPUs (AMD EPYC, Intel Xeon)."]}